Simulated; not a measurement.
{"formula": "Sr2B5O9(OH)·H2O", "space_group": "P1", "property": "band gap under pressure", "method": {"name": "r²SCAN, from cells of slightly less and more volume with the shape and atoms relaxed, at 0 K", "program": "dft", "known_error": "In our tests of r²SCAN on nine mostly stiff crystals without moments, the gap's dE/d ln V was on average 1.0 eV from the measured one and its dE/dP 7 meV per GPa, though a soft crystal's error per GPa can be many times that."}, "notes": ["The remaining notes are on the crystal's structure and ground state.", "The gap in r²SCAN is typically 20 to 30% too narrow, by our tests."], "structure": {"cell": {"a": 6.495, "b": 6.512, "c": 11.329, "alpha": 88.33, "beta": 86.12, "gamma": 61.37}, "sites": [["Sr", "1a", 0, 0, 0], ["Sr", "1a", 0.0033, 0.813, 0.4759], ["Sr", "1a", 0.4132, 0.9532, 0.6879], ["Sr", "1a", 0.4126, 0.4544, 0.1946], ["H", "1a", 0.925, 0.6468, 0.7259], ["H", "1a", 0.9633, 0.2597, 0.2273], ["H", "1a", 0.8685, 0.2076, 0.7617], ["H", "1a", 0.8976, 0.7481, 0.2353], ["H", "1a", 0.9232, 0.9395, 0.7349], ["H", "1a", 0.9198, 1.0316, 0.233], ["B", "1a", 0.3119, 0.3432, 0.9563], ["B", "1a", 0.353, 0.1617, 0.4163], ["B", "1a", 0.4028, 0.4138, 0.7477], ["B", "1a", 0.4158, 0.9181, 0.2393], ["B", "1a", 0.4949, 0.6029, 0.9089], ["B", "1a", 0.493, 0.4109, 0.5218], ["B", "1a", 0.5301, 0.9153, 0.0144], ["B", "1a", 0.5754, 0.7247, 0.4329], ["B", "1a", 0.8715, 0.5236, 0.9949], ["B", "1a", 0.9055, 0.3313, 0.4746], ["O", "1a", 0.0163, 0.7919, 0.2487], ["O", "1a", 0.0963, 0.3571, 0.0148], ["O", "1a", 0.1381, 0.1691, 0.4789], ["O", "1a", 0.3097, 0.3139, 0.8276], ["O", "1a", 0.3185, 0.5623, 0.9772], ["O", "1a", 0.3363, 0.1367, 0.2852], ["O", "1a", 0.3727, 0.372, 0.4266], ["O", "1a", 0.3987, 0.3584, 0.6333], ["O", "1a", 0.4004, 0.881, 0.1228], ["O", "1a", 0.4413, 0.8475, 0.9156], ["O", "1a", 0.441, 0.6571, 0.5192], ["O", "1a", 0.497, 0.5499, 0.7811], ["O", "1a", 0.5033, 0.7252, 0.3109], ["O", "1a", 0.5109, 0.1457, 0.0079], ["O", "1a", 0.5511, 0.9525, 0.4603], ["O", "1a", 0.7306, 0.4449, 0.9512], ["O", "1a", 0.7499, 0.2541, 0.5118], ["O", "1a", 0.7867, 0.7529, 0.0234], ["O", "1a", 0.8305, 0.5535, 0.4344], ["O", "1a", 0.8507, 0.2111, 0.2076], ["O", "1a", 0.8512, 0.7934, 0.6846], ["O", "1a", 0.9887, 0.0471, 0.7706]], "relaxed_in": "r²SCAN", "starting_structure": "a measured one from the Crystallography Open Database"}, "values": {"gap_slope_with_pressure_meV_per_GPa": 97.0, "gap_slope_with_log_volume_eV": -6.82, "least_direct_gap_slope_with_log_volume_eV": -6.73, "hydrostatic_bulk_modulus_GPa": 70.3}, "ground_state": {"method": "r²SCAN", "program": "dft", "energy_above_hull_meV_per_atom": 0, "band_gap_eV": 5.75, "magnetic_order": "none"}, "notes_on_the_results": {"notes": ["With 2% less and more volume (steps of 0.02 in ln V), and the shape and atoms relaxed, the pressure changes by +1.49 and −1.32 GPa, which is a bulk modulus of 70.3 GPa. Each 1% of volume changes a by 0.40%, b by 0.23% and c by 0.40%, and the angles too.", "The r²SCAN gap changes by +134 meV when squeezed and by −139 meV when stretched, so dE/d ln V is −6.82 eV and dE/dP is 97.0 meV per GPa.", "The least direct gap changes by +134 meV when squeezed and by −135 meV when stretched, so its dE/d ln V is −6.73 eV and its dE/dP is 95.7 meV per GPa."]}, "run_times": {"this_property": ["r²SCAN relaxation in a fixed cell, 11 runs (42 atoms, 108 k-points): from 71 s (4 steps) to 3.7 min (7 steps) on 16 vCPUs, summing to 21 min.", "r²SCAN single point with band energies, 3 runs (42 atoms, 24 k-points, bands at 61 k-points): 30 to 35 s each on 16 vCPUs, summing to 96 s.", "Together these used 6.1 vCPU-hours."]}}